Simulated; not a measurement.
{"formula": "SrCeBr6", "space_group": "C2/c", "property": "refractive index and optical absorption", "method": {"name": "r²SCAN+rVV10 by independent particles, moved to HSE06's gap, without excitons, local fields, phonons or spin–orbit coupling", "program": "dft", "known_error": "In our tests on 54 crystals with direct gaps over 1.2 eV, it missed the refractive index measured below the gap by 3% on average, while Abbe numbers were about a quarter too high, and absorption near the edge was often only half the measured."}, "notes": ["Local fields would lower the index and the absorption most for light polarised perpendicular to its layers. In our tests on four layered semiconductors, that index less the one within the layers was 0.2 to 0.6 too high, so a large birefringence may be half the real one, and a small one many times too small or of the wrong sign. r²SCAN+rVV10 misplaces the f levels of Ce, so the transitions from or to them are unreliable.", "The onsets share the error of HSE06's gap. In our three tests on gaps that end in an empty f level, HSE06 without spin–orbit coupling lay 0 to 1.1 eV above the measured optical gap.", "Coordinates of k are in the reciprocal axes of the conventional cell.", "The remaining notes are on the crystal's structure and ground state.", "r²SCAN leaves the 4f electron of trivalent Ce at the Fermi level, which can make an insulator a metal. A partly filled 4f shell has several states in r²SCAN, and a calculation can end in one that is up to 0.1 eV per atom above the lowest.", "The gap of a halide in r²SCAN+rVV10 is typically 25 to 35% too narrow, by our tests."], "caution": "Some of these results are doubtful; see the notes after them.", "values": {"refractive_index_at_long_wavelengths": 1.89, "electronic_permittivity": 3.56, "refractive_index_at_589_nm": 2.01, "refractive_index_at_589_nm_by_polarisation": {"at 30° from c": 1.99, "at 19° from a": 2.01, "along b": 2.03}, "birefringence_at_long_wavelengths": 0.027, "birefringence_at_589_nm": 0.035, "abbe_number": null, "onset_of_direct_absorption_at_1_per_μm_eV": 2.76, "onset_above_band_gap_eV": 0.19, "onset_of_direct_absorption_at_10_per_μm_eV": 2.87, "direct_absorption_at_589_nm_per_μm": 0, "efficiency_of_an_ideal_solar_cell_0.5_μm_thick_by_direct_absorption_percent": 8.0}, "structure": {"cell": {"a": 7.548, "b": 12.803, "c": 12.705, "beta": 101.76}, "sites": [["Sr", "4e", 0, 0.0812, 0.25], ["Ce", "4e", 0, 0.417, 0.25], ["Br", "8f", 0.108, 0.2627, 0.1217], ["Br", "8f", 0.1121, 0.4261, 0.627], ["Br", "8f", 0.1518, 0.0835, 0.6204]], "relaxed_in": "r²SCAN+rVV10", "starting_structure": "a guess, made by putting other elements into another crystal's structure, and relaxing or resizing it with learned potentials"}, "ground_state": {"method": "r²SCAN+rVV10", "program": "dft", "energy_above_hull_meV_per_atom": 42, "magnetic_order": "none"}, "notes_on_the_results": {"notes": ["Every transition is moved up by 1.19 eV, which makes the least direct gap 2.59 eV, as in HSE06. That is also its band gap, to within 0.02 eV.", "The transition across r²SCAN+rVV10's least direct gap, at the zone-boundary point k = (0, 1, 0), is forbidden or nearly so: its Kane energy 2|p|²/m is under 0.01 eV. No transition at that point up to 3.0 eV higher has a mean Kane energy of 1 eV.", "The polarisations' onsets lie close together: their spread, from where one reaches 1 per μm to where all do, is 0.08 eV.", "Up to 10 eV, the mean ε₂, smoothed by 0.1 eV, has peaks of 2.6 at 3.1 eV, 2.7 at 4.8 eV, 4.0 at 6.8 eV and 4.9 at 9.4 eV.", "The mean index rises by 0.1713 from 656 to 486 nm, for an Abbe number of 5.9, which doesn't count, since the crystal absorbs at or near those wavelengths.", "Sunlight (AM1.5G) offers 5.4 mA/cm² above the band gap of 2.57 eV, of which a film 500 nm thick on a mirror, with no reflection at its front, absorbs 3.8. With only the radiative loss of a perfect absorber with that gap, a film's efficiency would be 8.0%.", "Spin–orbit coupling, which is left out, narrows the band gap by 0.09 eV, and may move the onsets by as much.", "The remaining notes are on the crystal's structure and ground state.", "Its Ce comes out tetravalent, with no moment, which is doubtful in a compound without N, O, F or Cl: in our tests Ce was trivalent in all 30 such compounds that had a gap and a measured structure, though most of their formulas ask for that. So the real crystal, if it exists, may have moments on Ce, and then a narrower gap or none, whatever the method's usual error."]}, "run_times": {"this_property": ["HSE06 single point with band energies (16 atoms, 30 k-points, bands at 6 k-points): 3.5 min on 32 vCPUs (Intel Xeon).", "r²SCAN+rVV10 single point with independent-particle optics (16 atoms, 45 k-points, 199 bands, k·p interpolation between the k-points): 43 s on 16 vCPUs (AMD EPYC).", "r²SCAN+rVV10 single point with independent-particle optics (16 atoms, 45 k-points, 1 k-point for the optics, 62 empty bands): 29 s on 16 vCPUs (AMD EPYC).", "Together these used 2.2 vCPU-hours."]}}